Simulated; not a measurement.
{"material": "Cmce Ga(111) on P-62m TaN(11-20)", "family": "joints between two conductors", "design": {"substrate": "TaN", "film": "Ga", "fit": 1}, "method": "One abrupt interface between two stoichiometric slabs in vacuum, at 0 K, with the film strained to the substrate. Indices are on the axes of each space group's standard setting. Each crystal was relaxed beforehand in r²SCAN+rVV10 in VASP. The learned potential PET-MAD ranked its faces and endings, and with D3 chose the arrangement, and but for magnetic metals and some other magnets set the film's thinning and inner displacements and each slab's far face, which DFT holds as they are. r²SCAN+rVV10 in our DFT code (PAW, 480 eV, dipole correction) relaxed up to 6 Å on each side of the interface, and the same atoms of each slab alone, for up to three pairs of endings. The values are those of the pair with the highest work of separation less the cost of its two cuts, which is the potential's less what the bare slabs gain in DFT. That pair's bare substrate is then looked up in a table, made once beforehand, of the slabs that this library's calculations relaxed for the same cut of that face. The lowest in the same cell and on the same k-mesh is taken, unless one on another mesh, or in a smaller cell that tiles this one, is clearly lower. Any with more paired anions is passed over. The table's slab is run as it stands, in this cell and on this k-mesh, and here it's 0.43 J/m² lower than the search's own. So the work of separation, the substrate's bare levels and the contact potential are that slab's. The bare film is the search's own, and may not be its lowest.", "check_against_measurements": {"summary": "The works were compared with published values for 30 pairs. The 6 pairs of solid elements, whose values rest on estimated surface energies, were 0.27 J/m² off (root mean square), but the 24 of a metal on a carbide, nitride or boride, mostly measured as liquid drops and then raised by 28% (the median by which the solid metals' calculated surface energies exceed their liquids' measured surface tensions), were 1.3 J/m² too high on average, and their differences hardly beat predicting none (1.15 against 1.26 J/m²). The work functions of 41 faces, nearly all of elements, were 0.31 eV off, and 0.11 eV too low on average. Works between other compounds, and the distance, are unchecked. About a fifth of the library was added after this comparison: most of its magnets, ordered alloys and semimetals, every crystal of over 24 atoms, and those with Pr, Nd or a noble gas.", "properties": {"work of separation": {"bar": "missed, with an error in a change of 1.18 J/m², against a bar of 0.45 and 1.44 for predicting no change", "least_change_taken_as_resolved": "1.45 J/m²"}, "contact potential": {"bar": "missed, with an error in a change of 0.41 eV, against a bar of 0.30 and 0.82 for predicting no change", "least_change_taken_as_resolved": "0.45 eV"}}}, "warnings": ["Nothing tests how far the two crystals would react in time, or whether this interface could be grown. Other faces, endings or oxygen contents can give very different values."], "caution": "Some of these results are doubtful; see the notes after them.", "substrate": {"formula": "TaN", "space_group": "P-62m", "lattice_lengths_A": [5.193, 5.193, 2.905], "face": "(11-20)", "cells_in_the_ending": 1, "outer_planes_before_relaxing": "N₂, N at 0.5 Å, Ta₃ at 1.0 Å, N₂ at 2.6 Å", "on_the_relaxed_bare_face": "each element's outermost atom lies at a depth of 0.0 Å for N and 0.6 Å for Ta", "bare_work_function_eV": 5.1}, "film": {"formula": "Ga", "space_group": "Cmce", "lattice_lengths_A": [4.465, 7.564, 4.483], "face": "(111)", "cells_in_the_ending": 1, "outer_planes_before_relaxing": "Ga, Ga at 0.5 Å, Ga at 0.9 Å, Ga at 1.4 Å", "note": "The lattice lengths are the unstrained crystal's, and the bare levels the strained film's.", "bare_work_function_eV": 4.3}, "fit": "4 cells of Ga(111) on 4 of TaN(11-20), with [1-10] along [1-100], in 104.5 Å² and 184 atoms; the film is strained by +2.5% and −1.7% in the plane and −0.1% along its normal", "values": {"work_of_separation_J_per_m2": null, "shortest_distance_across_A": 1.95, "contact_potential_eV": -0.8}, "standard_errors": {}, "definitions": {"work_of_separation_J_per_m2": "The energy to part the interface into two relaxed slabs, with the film still strained.", "shortest_distance_across_A": "The shortest distance between an atom of the substrate and one of the film.", "contact_potential_eV": "The film's work function less the substrate's, on the bare faces that join."}, "search": ["TaN ends, before relaxing and in one cell of its face, in N₂, N at 0.5 Å, Ta₃ at 1.0 Å, N₂ at 2.6 Å", "Ga ends, before relaxing and in one cell of its face, in Ga, Ga at 0.5 Å, Ga at 0.9 Å, Ga at 1.4 Å"], "other_endings": [], "bonding": "shortest distance across 1.95 Å (Ga–N, the film's atom first); contacts within 1.17 times their covalent radii and 0.7 Å of both atoms' shortest: Ga–N 9.6 per nm² at 1.95–2.09 Å", "structure": {"cell_A": [[0.0, 8.994, 0.0], [-11.62, 0.0, 0.0], [0.0, 0.0, 36.0]], "symbols": "Ta Ta Ta N N N Ta Ta Ta N N N Ta Ta Ta N N N Ta Ta Ta N N N Ta Ta Ta N N N Ta Ta Ta N N N Ta Ta Ta N N N Ta Ta Ta N N N Ta Ta Ta N N N Ta Ta Ta N N N Ta Ta Ta N N N Ta Ta Ta N N N Ta Ta Ta N N N Ta Ta Ta N N N Ta Ta Ta N N N Ta Ta Ta N N N Ta Ta Ta N N N Ta Ta Ta N N N Ta Ta Ta N N N Ta Ta Ta N N N Ga Ga Ga Ga Ga Ga Ga Ga Ga Ga Ga Ga Ga Ga Ga Ga Ga Ga Ga Ga Ga Ga Ga Ga Ga Ga Ga Ga Ga Ga Ga Ga Ga Ga Ga Ga Ga Ga Ga Ga Ga Ga Ga Ga Ga Ga Ga Ga Ga Ga Ga Ga Ga Ga Ga Ga Ga Ga Ga Ga Ga Ga Ga Ga", "substrate_atoms": 120, "positions_from_the_learned_potential_A": [[-8.71, 0.01, 6.5], [-7.26, 6.02, 6.85], [-7.26, 3.0, 6.85], [-8.71, 4.51, 6.76], [-8.72, 7.41, 7.69], [-8.71, 1.61, 7.69], [-8.72, 4.5, 9.13], [-7.26, 1.49, 9.29], [-7.26, 7.51, 9.29], [-8.71, 0.0, 9.86], [-8.71, 2.79, 10.24], [-8.71, 6.21, 10.24], [-8.71, 0.0, 11.85], [-7.26, 6.0, 11.85], [-7.26, 3.0, 11.85], [-8.71, 4.5, 12.41], [-8.71, 7.23, 12.87], [-8.71, 1.77, 12.87], [-8.71, 4.49, 14.46], [-7.26, 1.49, 14.45], [-7.26, 7.49, 14.45], [-8.72, 8.99, 15.04], [-8.72, 2.71, 15.46], [-8.71, 6.26, 15.45], [-8.71, 8.96, 17.07], [-7.26, 5.98, 17.04], [-7.26, 2.99, 17.05], [-8.72, 4.48, 17.58], [-8.71, 7.18, 18.0], [-8.7, 1.73, 18.0], [-5.81, 0.01, 6.5], [-4.36, 6.02, 6.85], [-4.36, 3.0, 6.85], [-5.81, 4.51, 6.76], [-5.81, 7.41, 7.69], [-5.81, 1.61, 7.69], [-5.81, 4.5, 9.13], [-4.36, 1.49, 9.29], [-4.36, 7.51, 9.29], [-5.81, 0.0, 9.86], [-5.81, 2.79, 10.24], [-5.81, 6.21, 10.24], [-5.81, 0.0, 11.85], [-4.36, 6.0, 11.85], [-4.36, 3.0, 11.85], [-5.81, 4.5, 12.41], [-5.81, 7.23, 12.87], [-5.81, 1.77, 12.87], [-5.81, 4.49, 14.46], [-4.36, 1.5, 14.45], [-4.36, 7.49, 14.46], [-5.81, 0.0, 15.05], [-5.81, 2.72, 15.46], [-5.81, 6.26, 15.45], [-5.82, 0.03, 17.08], [-4.38, 6.01, 17.07], [-4.37, 2.98, 17.05], [-5.81, 4.5, 17.6], [-5.82, 7.25, 17.99], [-5.83, 1.79, 18.04], [-2.9, 0.01, 6.5], [-1.45, 6.02, 6.85], [-1.45, 3.0, 6.85], [-2.9, 4.51, 6.76], [-2.91, 7.41, 7.69], [-2.9, 1.61, 7.69], [-2.9, 4.5, 9.13], [-1.45, 1.49, 9.29], [-1.45, 7.51, 9.29], [-2.9, 0.0, 9.86], [-2.9, 2.79, 10.24], [-2.9, 6.21, 10.24], [-2.9, 0.0, 11.85], [-1.45, 6.0, 11.85], [-1.45, 3.0, 11.85], [-2.9, 4.5, 12.41], [-2.9, 7.23, 12.87], [-2.9, 1.77, 12.87], [-2.91, 4.5, 14.46], [-1.45, 1.5, 14.45], [-1.46, 7.48, 14.46], [-2.91, 8.99, 15.03], [-2.91, 2.74, 15.47], [-2.91, 6.25, 15.49], [-2.91, 8.98, 17.05], [-1.46, 6.02, 17.07], [-1.45, 2.95, 17.05], [-2.91, 4.47, 17.7], [-2.92, 7.24, 18.07], [-2.89, 1.75, 17.97], [-11.62, 0.01, 6.5], [-10.17, 6.02, 6.85], [-10.17, 3.0, 6.85], [-11.62, 4.51, 6.76], [-0.0, 7.41, 7.69], [-11.62, 1.61, 7.69], [-0.0, 4.5, 9.13], [-10.16, 1.49, 9.29], [-10.17, 7.51, 9.29], [-11.62, 0.0, 9.86], [-11.62, 2.79, 10.24], [-11.62, 6.21, 10.24], [0.0, 0.0, 11.85], [-10.17, 6.0, 11.85], [-10.17, 3.0, 11.85], [0.0, 4.5, 12.41], [0.0, 7.23, 12.87], [0.0, 1.77, 12.87], [-0.0, 4.49, 14.46], [-10.17, 1.5, 14.45], [-10.17, 7.49, 14.45], [-0.0, 8.99, 15.02], [-11.61, 2.73, 15.48], [-0.01, 6.24, 15.46], [-11.62, 8.97, 17.04], [-10.17, 5.99, 17.04], [-10.15, 2.97, 17.06], [-0.02, 4.5, 17.69], [-11.62, 7.22, 17.97], [-11.6, 1.73, 18.0], [-7.84, 0.54, 29.5], [-5.4, 6.07, 29.25], [-4.31, 8.34, 29.08], [-7.6, 7.34, 28.41], [-5.43, 7.17, 26.79], [-8.89, 1.53, 26.5], [-7.69, 8.41, 25.95], [-5.28, 0.52, 25.52], [-8.95, 7.03, 24.02], [-6.41, 8.28, 23.47], [-5.72, 5.92, 23.08], [-8.74, 0.39, 22.97], [-6.93, 0.29, 21.03], [-4.12, 5.85, 21.15], [-8.76, 1.81, 19.98], [-5.91, 7.28, 19.95], [-2.03, 2.79, 29.5], [-11.21, 8.32, 29.25], [-10.12, 1.59, 29.08], [-1.79, 0.59, 28.41], [-11.24, 0.42, 26.79], [-3.08, 3.78, 26.5], [-1.88, 1.66, 25.95], [-11.09, 2.77, 25.52], [-3.16, 0.26, 23.88], [-0.69, 1.52, 23.52], [-11.28, 8.29, 23.01], [-2.96, 2.73, 22.93], [-1.18, 2.82, 21.12], [-9.89, 8.51, 20.87], [-2.93, 4.28, 19.73], [-11.53, 1.19, 19.88], [-7.84, 5.04, 29.5], [-5.4, 1.57, 29.25], [-4.31, 3.84, 29.08], [-7.6, 2.84, 28.41], [-5.43, 2.67, 26.79], [-8.89, 6.02, 26.5], [-7.69, 3.91, 25.95], [-5.28, 5.02, 25.52], [-8.96, 2.63, 23.97], [-6.48, 3.47, 23.61], [-5.21, 1.55, 22.64], [-8.48, 4.95, 22.75], [-6.76, 4.79, 20.59], [-3.28, 1.56, 19.97], [-8.69, 6.59, 19.88], [-5.78, 2.5, 19.95], [-2.03, 7.29, 29.5], [-11.21, 3.82, 29.25], [-10.12, 6.09, 29.08], [-1.79, 5.09, 28.41], [-11.24, 4.92, 26.79], [-3.08, 8.27, 26.5], [-1.88, 6.16, 25.95], [-11.09, 7.27, 25.52], [-3.2, 5.06, 23.78], [-0.63, 5.88, 23.55], [-11.04, 3.85, 22.83], [-2.33, 7.39, 22.39], [-0.47, 7.39, 19.97], [-9.52, 4.12, 20.57], [-3.16, 7.99, 19.98], [-0.17, 4.84, 19.76]], "relaxed_positions_A": [[-8.71, 0.01, 6.5], [-7.26, 6.02, 6.85], [-7.26, 3.0, 6.85], [-8.71, 4.51, 6.76], [-8.72, 7.41, 7.69], [-8.71, 1.61, 7.69], [-8.72, 4.5, 9.13], [-7.26, 1.49, 9.29], [-7.26, 7.51, 9.29], [-8.71, 0.0, 9.86], [-8.71, 2.79, 10.24], [-8.71, 6.21, 10.24], [-8.71, 0.0, 11.85], [-7.26, 6.0, 11.85], [-7.26, 3.0, 11.85], [-8.71, 4.5, 12.41], [-8.71, 7.23, 12.87], [-8.71, 1.77, 12.87], [-8.72, 4.49, 14.45], [-7.26, 1.5, 14.45], [-7.26, 7.49, 14.45], [-8.72, 8.99, 15.01], [-8.71, 2.72, 15.46], [-8.72, 6.26, 15.45], [-8.71, 8.98, 17.05], [-7.27, 5.99, 17.03], [-7.27, 3.0, 17.04], [-8.72, 4.49, 17.57], [-8.72, 7.19, 18.0], [-8.7, 1.76, 18.01], [-5.81, 0.01, 6.5], [-4.36, 6.02, 6.85], [-4.36, 3.0, 6.85], [-5.81, 4.51, 6.76], [-5.81, 7.41, 7.69], [-5.81, 1.61, 7.69], [-5.81, 4.5, 9.13], [-4.36, 1.49, 9.29], [-4.36, 7.51, 9.29], [-5.81, 0.0, 9.86], [-5.81, 2.79, 10.24], [-5.81, 6.21, 10.24], [-5.81, 0.0, 11.85], [-4.36, 6.0, 11.85], [-4.36, 3.0, 11.85], [-5.81, 4.5, 12.41], [-5.81, 7.23, 12.87], [-5.81, 1.77, 12.87], [-5.81, 4.5, 14.45], [-4.36, 1.51, 14.45], [-4.36, 7.49, 14.45], [-5.81, 0.0, 15.01], [-5.81, 2.73, 15.45], [-5.81, 6.27, 15.46], [-5.82, 0.03, 17.05], [-4.38, 6.02, 17.06], [-4.38, 2.99, 17.04], [-5.81, 4.51, 17.58], [-5.83, 7.25, 17.98], [-5.83, 1.8, 18.02], [-2.9, 0.01, 6.5], [-1.45, 6.02, 6.85], [-1.45, 3.0, 6.85], [-2.9, 4.51, 6.76], [-2.91, 7.41, 7.69], [-2.9, 1.61, 7.69], [-2.9, 4.5, 9.13], [-1.45, 1.49, 9.29], [-1.45, 7.51, 9.29], [-2.9, 0.0, 9.86], [-2.9, 2.79, 10.24], [-2.9, 6.21, 10.24], [-2.9, 0.0, 11.85], [-1.45, 6.0, 11.85], [-1.45, 3.0, 11.85], [-2.9, 4.5, 12.41], [-2.9, 7.23, 12.87], [-2.9, 1.77, 12.87], [-2.91, 4.5, 14.45], [-1.45, 1.51, 14.45], [-1.46, 7.48, 14.45], [-2.91, 8.99, 15.0], [-2.91, 2.74, 15.47], [-2.91, 6.26, 15.48], [-2.91, 8.99, 17.03], [-1.46, 6.03, 17.06], [-1.45, 2.96, 17.05], [-2.91, 4.48, 17.71], [-2.92, 7.22, 18.03], [-2.9, 1.77, 17.97], [-11.62, 0.01, 6.5], [-10.17, 6.02, 6.85], [-10.17, 3.0, 6.85], [-11.62, 4.51, 6.76], [-0.0, 7.41, 7.69], [-11.62, 1.61, 7.69], [0.0, 4.5, 9.13], [-10.16, 1.49, 9.29], [-10.17, 7.51, 9.29], [-11.62, 0.0, 9.86], [-11.62, 2.79, 10.24], [-11.62, 6.21, 10.24], [0.0, 0.0, 11.85], [-10.17, 6.0, 11.85], [-10.17, 3.0, 11.85], [0.0, 4.5, 12.41], [0.0, 7.23, 12.87], [0.0, 1.77, 12.87], [-0.0, 4.49, 14.45], [-10.17, 1.5, 14.45], [-10.17, 7.49, 14.45], [-0.01, 8.99, 14.99], [-11.62, 2.73, 15.48], [-0.0, 6.25, 15.46], [-11.62, 8.98, 17.01], [-10.16, 6.0, 17.03], [-10.15, 2.97, 17.05], [-0.01, 4.5, 17.68], [-11.62, 7.23, 17.96], [-11.61, 1.75, 18.0], [-7.73, 0.62, 29.63], [-5.29, 6.15, 29.38], [-4.2, 8.42, 29.21], [-7.49, 7.41, 28.54], [-5.33, 7.25, 26.91], [-8.78, 1.61, 26.63], [-7.58, 8.49, 26.08], [-5.17, 0.6, 25.65], [-8.8, 7.08, 24.14], [-6.36, 8.3, 23.54], [-5.27, 6.1, 23.28], [-8.72, 0.46, 23.04], [-6.95, 0.29, 21.11], [-4.26, 5.86, 21.01], [-8.74, 1.85, 19.99], [-5.97, 7.29, 19.93], [-1.92, 2.87, 29.63], [-11.1, 8.4, 29.38], [-10.01, 1.67, 29.21], [-1.68, 0.67, 28.54], [-11.14, 0.5, 26.91], [-2.97, 3.85, 26.63], [-1.77, 1.74, 26.08], [-10.98, 2.85, 25.65], [-3.07, 0.28, 23.99], [-0.62, 1.52, 23.6], [-11.15, 8.33, 23.15], [-2.93, 2.75, 23.06], [-1.28, 2.71, 21.17], [-9.93, 8.51, 20.9], [-2.79, 4.39, 19.76], [-11.46, 1.26, 19.89], [-7.73, 5.12, 29.63], [-5.29, 1.65, 29.38], [-4.2, 3.92, 29.21], [-7.49, 2.92, 28.54], [-5.33, 2.75, 26.91], [-8.78, 6.1, 26.63], [-7.58, 3.99, 26.08], [-5.17, 5.1, 25.65], [-8.81, 2.68, 24.11], [-6.45, 3.75, 23.46], [-5.26, 1.6, 22.95], [-8.58, 5.02, 22.78], [-6.77, 4.69, 20.65], [-3.35, 1.51, 19.92], [-8.59, 6.69, 19.93], [-5.8, 2.37, 19.98], [-1.92, 7.36, 29.63], [-11.1, 3.9, 29.38], [-10.01, 6.17, 29.21], [-1.68, 5.17, 28.54], [-11.14, 5.0, 26.91], [-2.97, 8.35, 26.63], [-1.77, 6.24, 26.08], [-10.98, 7.35, 25.65], [-2.95, 5.0, 24.09], [-0.57, 5.99, 23.47], [-11.03, 3.84, 23.02], [-2.58, 7.27, 22.53], [-0.46, 7.35, 19.93], [-9.6, 4.12, 20.64], [-3.04, 7.97, 19.96], [-0.19, 4.78, 19.74]], "largest_force_eV_per_A": 0.065}, "notes_on_the_results": {"warnings": ["The joined cell has rearranged, moving an atom of Ga in Ga by 1.2 Å, and another search could end elsewhere.", "Alone, the slab of TaN has rearranged, moving an atom of Ta by 1.5 Å. Its bare levels are that slab's, and the work is measured against it.", "The method joins the film to the table's slab again only where under 0.5 J/m² of work is left, so this joined cell is the search's own, and may not be the lowest. A lower one would have a higher work, and could have another line-up and dipole.", "The comparison with measurements had each search's own bare slabs and joined cell, so it doesn't test a work that is found this way."], "why_null": "Values of work_of_separation_J_per_m2 that aren't known to be sound are left out."}, "run_times": ["structure search with the learned potential PET-MAD and D3 (184 atoms): 283 s on 16 vCPUs (AMD EPYC).", "r²SCAN+rVV10 relaxation of a slab in our DFT code, 3 runs (64 to 184 atoms): 63 to 484 s each on 16 vCPUs (AMD EPYC).", "r²SCAN+rVV10 single point of a slab in our DFT code (184 atoms): 204 s on 60 vCPUs (Intel Xeon).", "r²SCAN+rVV10 single point of a slab in our DFT code, 2 runs (64 to 120 atoms): 78 to 172 s each on 16 vCPUs (AMD EPYC).", "r²SCAN+rVV10 single point of the table's slab in our DFT code (120 atoms): 115 s on 16 vCPUs (Intel Xeon)."]}